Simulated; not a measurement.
{"formula": "Rb2U2SnTe6", "space_group": "C2/m", "property": "magnetic ground state among collinear orders", "method": {"name": "r²SCAN+rVV10", "program": "dft", "known_error": "On compounds of Ce, Yb and the actinides in our tests, it told rightly whether a magnet has a net moment or is an antiferromagnet in 29 of 41, and gave moments to 30 of 43 that have no magnetic order. Its competing phases and elements may have used any of our builds. Put on one zero, their energies agreed within 0.13 meV per atom in nine of ten, but about one magnetic run in fifty ended in another state."}, "notes": ["The moments are spins alone, and a site's is that within a sphere whose radius is about 0.4 of its atom's shortest bond.", "A label such as Te2 counts that element's sites, in the structure's order.", "The values with spin–orbit coupling rest on a further run, with no atom moved and the spins started along c. All the others leave it out. A small change in an actinide's spin doesn't show that the coupling matters little.", "A partly filled 5f shell has several states in r²SCAN, and a calculation can end in one that is up to 0.1 eV per atom above the lowest, with another gap and another ranking of the magnetic orders.", "The moments on uranium are the spins alone, without the orbital moment, which opposes the spin and is usually as large or larger. The real moments on uranium, and their order, may be quite different, or they may vanish.", "The fillings of the 5f orbitals in these states weren't compared, so some of the difference between them may not be a coupling of the spins."], "caution": "Some of these results are doubtful; see the notes after them.", "values": {"magnetic_order": "antiferromagnetic", "kind_of_order_is_decided_in_this_method": true, "net_moment_μB_per_formula_unit": 0.0, "site_moments_μB": {"U": [2.26, -2.26], "Te2": [0.09, -0.09]}, "with_spin_orbit": {"sizes_of_spin_moments_μB": {"U": 2.1}}, "without_it_on_the_same_k_points": {"sizes_of_spin_moments_μB": {"U": 2.26}}, "list_of_orders": [{"order": "the ground state's order (spins opposed in all of the U–U pairs at 4.49 Å, none at 4.53 Å and all at 8.81 Å)", "energy_meV_per_magnetic_atom": -98}, {"order": "spins opposed in all of the U–U pairs at 4.49 Å, none at 4.53 Å and none at 8.81 Å", "energy_meV_per_magnetic_atom": -98}, {"order": "spins opposed in none of the U–U pairs at 4.49 Å, half at 4.53 Å and none at 8.81 Å", "energy_meV_per_magnetic_atom": -95}, {"order": "spins opposed in none of the U–U pairs at 4.49 Å, half at 4.53 Å and all at 8.81 Å", "energy_meV_per_magnetic_atom": -95}, {"order": "parallel spins", "energy_meV_per_magnetic_atom": 0}]}, "structure": {"cell": {"a": 7.754, "b": 13.522, "c": 8.876, "beta": 106.3}, "sites": [["Rb", "4g", 0, 0.1619, 0], ["U", "4h", 0, 0.3326, 0.5], ["Sn", "2c", 0, 0, 0.5], ["Te", "4i", 0.2836, 0, 0.2977], ["Te", "8j", 0.2379, 0.1707, 0.7002]], "relaxed_in": "r²SCAN+rVV10", "starting_structure": "a calculated one from the Alexandria database"}, "ground_state": {"method": "r²SCAN+rVV10", "program": "dft", "energy_above_hull_meV_per_atom": 25}, "notes_on_the_results": {"notes": ["By their coarse meshes of k-points, the list's energies can be several meV off.", "Spins are parallel out to 4.47 Å, and opposed in all of the U–U pairs at 4.53 Å.", "This is the lowest state found from 13 collinear starts. The list's distances and energies, per U, are from rougher runs with fewer k-points, on the structure relaxed from parallel spins. With the two compared states relaxed and with the full k-points, this state lies 39 meV per U below parallel spins. The list leaves out further states, from −59 up.", "The ground state's band edges weren't searched for again with spin–orbit coupling, so its gap with that may be too wide.", "In r²SCAN+rVV10, a gap as narrow as this crystal's is often half the real one, or less."]}}